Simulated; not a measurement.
{"formula": "SrAlGe", "space_group": "P-6m2", "property": "vacancy", "of": {"defect": "Ge vacancy", "ends_as": "Al on Ge's site beside a vacancy of Al", "charge": 0}, "method": {"name": "r²SCAN supercell, relaxed in a fixed cell", "program": "dft", "known_error": "In 25 pure metals the vacancy's energy was 0.3 eV from the measured one on average and up to 1.1 eV off; no alloy or metallic compound was checked, and of magnetic compounds only two oxides, whose O vacancies were 0.3 and 0.9 eV too high."}, "notes": ["It is in a supercell of 54 atoms that repeats every 9.5 Å.", "Its cell was run without spin, so no moment was looked for.", "In the compound the chemical potential of Ge is at most its element's, and wherever it is lower, the vacancy costs less by as much."], "structure": {"cell": {"a": 4.298, "c": 4.772}, "sites": [["Sr", "1a", 0, 0, 0], ["Al", "1d", "1/3", "2/3", 0.5], ["Ge", "1f", "2/3", "1/3", 0.5]], "relaxed_in": "r²SCAN", "starting_structure": "a calculated one from the Materials Project"}, "values": {"formation_energy_with_its_atom_put_in_its_element_eV": 1.78, "the_same_with_no_atom_moved_eV": 2.51, "element_as": "Ge (space group Fd-3m)", "change_of_net_moment_muB": null}, "ground_state": {"method": "r²SCAN", "program": "dft", "energy_above_hull_meV_per_atom": 0, "magnetic_order": "none"}, "notes_on_the_results": {"notes": ["Relaxing moves the nearest atoms: 3 Al by 0.06 to 2.28 Å inwards. One Al atom moves into the empty site and leaves its own, so the defect is an antisite beside a vacancy of Al. The distances that shorten by 0.4 Å or more, to under 3.6 Å, are 2 Al–Al from 4.30 to 2.53 Å and 2 Al–Sr from 5.51 to 3.56 Å.", "A learned potential (PET-OMat) gave DFT its first guess. It also pushed the atoms around this vacancy to look for other minima, and the lowest that it reached in that way led DFT to the form that counts. Such a search can miss a still lower one. Also relaxed: the same site from its first guess, 0.48 eV higher (its largest move is Al's 0.26 Å). That comparison is only on the relaxation's coarser k-points."]}, "run_times": {"this_property": ["The learned potential PET-OMat, relaxations of a supercell with a vacancy (53 atoms, 1 defect position): 26 s on 16 vCPUs (Intel Xeon).", "r²SCAN relaxation in a fixed cell, 3 runs (3×3×3 k-mesh): from 46 s to 57 s (both of those: 53 atoms, 5 steps) on 16 vCPUs (AMD EPYC), summing to 2.5 min.", "r²SCAN single point, 2 runs (3 atoms): 5 s (486 k-points) and 8 s (2,700 k-points) on 4 vCPUs (AMD EPYC).", "r²SCAN single point, 2 runs (53 atoms): 26 s (3×3×3 k-mesh) and 2.0 min (150 k-points) on 16 vCPUs (AMD EPYC).", "Together these used 88 vCPU-minutes.", "Its runs, timed or not, include those on the perfect crystal, but not any shared ones behind its element's energy."]}}